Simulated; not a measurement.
{"formula": "C4H17B11", "space_group": "P2_1/m", "property": "orbital make-up of the electronic states", "method": {"name": "r²SCAN+rVV10, with Löwdin's projections of the states", "program": "our DFT code", "known_error": "In our tests on 61 crystals, our DFT code and VASP agreed within 0.05 eV on a centre and 1 point on a share nine times in ten, but another choice of orbitals often changes a share by 10 to 60% of itself, and typically moves a centre by 0.1 eV, or by 0.3 for an early metal's d and 0.7 for a metal's p."}, "notes": ["Our DFT code projects the states on free atoms' orbitals, made orthogonal by Löwdin's method, and our own script averages over energy, so counts and shares are approximate.", "A shell's centre is the mean energy of the middle 80% of its filled states, over all its element's atoms, and its marks are the means around their 10% and 90% points. Its count includes its share of the bonds, so a formally empty shell has one too.", "Energies are from the valence-band top, and states are counted down to −12 eV, or −17 for C 2p and B 2p. A shell may have gaps between its marks, so its centre is a mean and needn't be a level. Weight in a distant band can pull a mark far out, and the centre too.", "The shares of the highest filled and the lowest empty state are means over any states that are degenerate with them. Those within 0.3 eV can differ, since a flatter band nearby can outweigh that state.", "The rest of the states lies in shells that aren't named, such as most elements' outer s, or in no orbital, as between the atoms.", "The remaining notes are on the crystal's structure and ground state.", "In a crystal of molecules, the gap in r²SCAN+rVV10 was typically 35 to 45% narrower than by G₀W₀ in our tests."], "values": {"filled_shells": {"C 2p": {"electrons_per_atom": 3.2, "centre_eV": -4.63, "lower_mark_eV": -10.4, "upper_mark_eV": -1.6}, "H 1s": {"electrons_per_atom": 0.8, "centre_eV": -2.97, "lower_mark_eV": -7.2, "upper_mark_eV": -0.7}, "B 2p": {"electrons_per_atom": 2.4, "centre_eV": -2.99, "lower_mark_eV": -9.2, "upper_mark_eV": -0.5}}, "shares_within_0.3_eV_of_the_valence_band_top_percent": {"B 2p": 75, "H 1s": 15, "C 2p": 9, "the rest": 2}, "shares_within_0.3_eV_of_the_conduction_band_bottom_percent": {"B 2p": 46, "C 2p": 43, "H 1s": 8, "the rest": 2}, "shares_of_the_highest_filled_state_percent": {"B 2p": 75, "H 1s": 14, "C 2p": 10, "the rest": 2}, "shares_of_the_lowest_empty_state_percent": {"B 2p": 46, "C 2p": 43, "H 1s": 9, "the rest": 2}}, "structure": {"cell": {"a": 6.871, "b": 11.144, "c": 7.871, "beta": 115.11}, "sites": [["C", "4f", 0.1495, 0.1212, 0.2537], ["C", "4f", 0.2255, 0.1856, 0.4377], ["H", "2e", 0.013, 0.25, 0.8461], ["H", "2e", 0.513, 0.25, 0.1109], ["H", "2e", 0.608, 0.25, 0.5165], ["H", "4f", 0.0071, 0.6555, 0.8437], ["H", "4f", 0.0656, 0.6137, 0.4903], ["H", "4f", 0.2616, 0.1368, 0.1904], ["H", "4f", 0.137, 0.0253, 0.2719], ["H", "4f", 0.3016, 0.0298, 0.8947], ["H", "4f", 0.2805, 0.6181, 0.1188], ["H", "4f", 0.3782, 0.0049, 0.5698], ["B", "2e", 0.1527, 0.25, 0.7945], ["B", "2e", 0.4359, 0.25, 0.9437], ["B", "2e", 0.4918, 0.25, 0.5927], ["B", "4f", 0.1006, 0.1626, 0.5965], ["B", "4f", 0.312, 0.1195, 0.8176], ["B", "4f", 0.3546, 0.1027, 0.6168], ["B", "4f", 0.4449, 0.6722, 0.1834]], "relaxed_in": "r²SCAN+rVV10", "starting_structure": "a measured one from the Crystallography Open Database"}, "ground_state": {"method": "r²SCAN+rVV10", "program": "our DFT code", "energy_above_hull_meV_per_atom": 67, "magnetic_order": "none"}, "notes_on_the_results": {"notes": ["The remaining notes are on the crystal's structure and ground state.", "Its volume ends 9% smaller than in the measured structure from which it began. The calculation leaves out thermal and zero-point expansion."]}, "run_times": {"this_property": ["Our DFT code, r²SCAN+rVV10 single point with density of states (64 atoms, 48 k-points, 360-point k-mesh for the density of states): 82 s on 16 vCPUs (AMD EPYC)."]}}